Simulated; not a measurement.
{"formula": "BaTa2O6", "space_group": "P-31m", "property": "quasiparticle band gap", "method": {"name": "G₀W₀ from r²SCAN, without phonons or spin–orbit coupling, but for the values that name the coupling", "program": "dft", "known_error": "In our tests on 47 oxides of early transition metals, G₀W₀ from r²SCAN was nearly always too wide: by 0.3 eV on average against ten band gaps, and by 1.2 against 37 edges of absorption. With Ti, V or Cr that is probably partly because our basis is incomplete."}, "notes": ["For the gap with spin–orbit coupling, each band edge is moved as the coupling moves it in r²SCAN.", "Excitons absorb light below this gap: by some tens of meV in a covalent semiconductor, by up to several tenths of an eV in an oxide, and by 1 to 4 eV where molecular ions or separate groups, such as NO₂⁻ or VO₄³⁻, hold them.", "The DFT code gives the quasiparticle levels, and our own scripts extrapolate them in plane waves and k-points and interpolate them onto a denser mesh of k-points."], "values": {"band_gap_eV": 6.65, "gap_type": "indirect", "valence_top_at": "Γ", "conduction_bottom_at": "M", "least_direct_gap_eV": 6.82, "least_direct_gap_at": "Γ", "numerical_error_eV": 0.09, "quasiparticle_weight_at_valence_top": 0.77, "quasiparticle_weight_at_conduction_bottom": 0.81, "gap_between_the_same_states_in_r²SCAN_eV": 4.87, "gap_between_the_same_states_with_bare_exchange_eV": 15.0, "band_gap_with_spin_orbit_eV": 6.59, "least_direct_gap_with_spin_orbit_eV": 6.77}, "measured": ["Measured on BaTa2O6 (orthorhombic): band gap 4.1 eV.", "Measured on BaTa2O6 (tetragonal, P4/mbm): band gap 3.8 eV."], "structure": {"cell": {"a": 5.351, "c": 5.679}, "sites": [["Ba", "1a", 0, 0, 0], ["Ta", "2d", "1/3", "2/3", 0.5], ["O", "6k", 0.3953, 0, 0.303]], "relaxed_in": "r²SCAN", "starting_structure": "a calculated one from the Alexandria database"}, "ground_state": {"method": "r²SCAN", "program": "dft", "energy_above_hull_meV_per_atom": 17, "band_gap_eV": 4.86, "band_gap_with_spin_orbit_eV": 4.81, "magnetic_order": "none"}, "notes_on_the_results": {"notes": ["On 48 k-points, with the screening and the empty bands cut off at 100 eV, G₀W₀'s gap is an unconverged 6.31 eV. Extrapolating the mesh, from 24 and 48 points, changes that by −0.01 eV. Extrapolating the basis, by runs with harder PAW files and cutoffs of up to 260 eV on a coarser mesh, and by a remainder that is fitted to higher cutoffs in small cells, changes it by +0.34 eV. The numerical error is about ±0.09 eV, mostly from the basis.", "The remaining notes are on the crystal's structure and ground state.", "The crystal lies 17 meV per atom above another structure of this formula, one built by analogy with a form of BaNb₂O₆, in space group Pbam."]}, "run_times": {"this_property": ["G₀W₀@r²SCAN quasiparticle energies with their ground state, 6 runs (9 atoms): from 13 s (3 k-points, 356 bands, 100 eV screening cutoff) to 51 s (3 k-points, 1,391 bands, 260 eV screening cutoff) on 4 vCPUs (Intel Xeon), summing to 3.0 min.", "r²SCAN single point with band energies (9 atoms, 81 k-points, bands at 9 k-points): 7 s on 4 vCPUs (Intel Xeon).", "r²SCAN+SOC single point with band energies (9 atoms, 81 k-points, with a search for the band edges over many further k-points): 9 s on 16 vCPUs (Intel Xeon).", "Together these used 15 vCPU-minutes."]}}